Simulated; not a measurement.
{"formula": "KSc(SO4)2", "space_group": "C2/m", "property": "refractive index and optical absorption", "method": {"name": "r²SCAN by independent particles, moved to HSE06's gap, without excitons, local fields, phonons or spin–orbit coupling", "program": "dft", "known_error": "In our tests on 54 crystals with direct gaps over 1.2 eV, it missed the refractive index measured below the gap by 3% on average, while Abbe numbers were about a quarter too high, and absorption near the edge was often only half the measured."}, "notes": ["The onsets share the error of HSE06's gap. In our tests on 19 crystals other than halides to which it gave over 6 eV, HSE06 missed the measured gap, mostly an edge of absorption, by 0.65 eV on average, and was usually too narrow.", "Coordinates of k are in the reciprocal axes of the conventional cell.", "The remaining notes are on the crystal's structure and ground state.", "The gap in r²SCAN is typically 20 to 30% too narrow, by our tests."], "caution": "The crystal's structure or ground state is in some doubt; see the notes after the results.", "values": {"refractive_index_at_long_wavelengths": 1.58, "electronic_permittivity": 2.49, "refractive_index_at_589_nm": 1.59, "refractive_index_at_589_nm_by_polarisation": {"along b": 1.58, "at 33° from a": 1.59, "at 37° from c": 1.6}, "birefringence_at_long_wavelengths": 0.013, "birefringence_at_589_nm": 0.013, "abbe_number": 61, "onset_of_direct_absorption_at_1_per_μm_eV": 6.64, "onset_above_band_gap_eV": 0.16, "onset_of_direct_absorption_at_10_per_μm_eV": 6.85, "direct_absorption_at_589_nm_per_μm": 0, "efficiency_of_an_ideal_solar_cell_0.5_μm_thick_by_direct_absorption_percent": 0.0}, "measured": ["Measured on KSc(SO4)2 (phase not stated): refractive index 1.528 (single crystal, at 589 nm, in the basal plane, crystals regarded as uniaxial positive)."], "structure": {"cell": {"a": 8.487, "b": 5.296, "c": 7.924, "beta": 94.02}, "sites": [["K", "2a", 0, 0, 0], ["Sc", "2c", 0, 0, 0.5], ["S", "4i", 0.3664, 0, 0.7127], ["O", "4i", 0.2352, 0, 0.5792], ["O", "4i", 0.3127, 0, 0.8818], ["O", "8j", 0.0346, 0.2726, 0.3135]], "relaxed_in": "r²SCAN", "starting_structure": "a calculated one from the Materials Project"}, "ground_state": {"method": "r²SCAN", "program": "dft", "energy_above_hull_meV_per_atom": 0, "magnetic_order": "none"}, "notes_on_the_results": {"notes": ["Every transition is moved up by 1.50 eV, which makes the least direct gap 6.49 eV, as in HSE06. That is also its band gap.", "The transition across r²SCAN's least direct gap, at the zone-boundary point k = (1, 0, 0), is forbidden or nearly so: its Kane energy 2|p|²/m is under 0.01 eV. No transition at that point up to 3.0 eV higher has a mean Kane energy of 1 eV.", "Some polarisation reaches 1 per μm at 6.59 eV, and at 6.81 eV all of them do, a spread of 0.22 eV. The first polarisation lies along b and the last at 8° from a, 90° apart.", "Up to 13 eV, the mean ε₂, smoothed by 0.1 eV, has peaks of 2.4 at 7.3 eV, 2.0 at 9.0 eV, 2.1 at 10.6 eV and 3.2 at 12.1 eV.", "The remaining notes are on the crystal's structure and ground state.", "Learned potentials relaxed some other structures of this formula and put them higher, and DFT didn't calculate them, so one may still be lower."]}, "run_times": {"this_property": ["HSE06 single point with band energies (12 atoms, 30 k-points, bands at 6 k-points): 6 s on 16 vCPUs (AMD EPYC).", "r²SCAN single point with independent-particle optics (12 atoms, 96 k-points, 48-point k-mesh for the optics, 83 bands, k·p interpolation between the k-points): 43 s on 4 vCPUs (Intel Xeon).", "r²SCAN single point with independent-particle optics (12 atoms, 96 k-points, 1 k-point for the optics, 29 empty bands): 26 s on 4 vCPUs (Intel Xeon).", "Together these used 6.2 vCPU-minutes."]}}